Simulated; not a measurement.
{"formula": "NaLi3Ru2O6", "space_group": "C2/m", "property": "Bader charges", "method": {"name": "r²SCAN, with Bader's analysis of the density", "program": "our DFT code", "known_error": "In our tests on over 100 crystals, our DFT code's and VASP's mean charges of an element differed by 0.01 e in the median, and by about 0.3 e at most, in perchlorates, where our DFT code's match a calculation with all the electrons."}, "notes": ["A Bader charge is not an oxidation state: in a salt it's usually smaller, and in an alloy it also counts how the atoms share the space.", "Our own script averages the atoms' charges, and gives any maximum of the density on a bond between two like atoms of a non-metal or metalloid to those atoms.", "Electrons between the atoms, as in an electride, count as an atom's unless the density has a maximum there.", "The remaining notes are on the crystal's structure and ground state.", "Without a U, r²SCAN can turn an insulating oxide or halide with moments into a metal.", "r²SCAN can give a metal moments that are too large, or that the real one lacks, and can choose the wrong order."], "caution": "The crystal's structure or ground state is in some doubt; see the notes after the results.", "values": {"mean_charges_e": {"Na": 0.86, "Li": 0.91, "Ru": 1.77, "O": -1.19}, "mean_basin_volumes_Å3": {"Na": 6.7, "Li": 3.0, "Ru": 10.7, "O": 12.7}}, "structure": {"cell": {"a": 5.041, "b": 8.952, "c": 5.311, "beta": 109.18}, "sites": [["Na", "2a", 0, 0, 0], ["Li", "2d", 0, 0.5, 0.5], ["Li", "4g", 0, 0.3366, 0], ["Ru", "4h", 0, 0.1713, 0.5], ["O", "4i", 0.2366, 0, 0.7094], ["O", "8j", 0.2552, 0.1779, 0.2668]], "relaxed_in": "r²SCAN", "starting_structure": "a calculated one, made by putting other elements into a structure from the Materials Project or the Crystallography Open Database and relaxing it with the learned potential PET-OMat"}, "ground_state": {"method": "r²SCAN", "program": "our DFT code", "energy_above_hull_meV_per_atom": 17, "magnetic_order": "antiferromagnetic", "kind_of_order_is_decided_in_this_method": false}, "notes_on_the_results": {"notes": ["The remaining notes are on the crystal's structure and ground state.", "The magnetic order is undecided, since the lowest states are too close to rank with confidence.", "The ground state leaves out spin–orbit coupling, which is strong on Ru, and can change or remove the moments, and with them the order and any gap."]}, "run_times": {"this_property": ["Our DFT code, r²SCAN single point with Bader charges (24 atoms, 432 k-points, spin-polarised): 34 s on 16 vCPUs (AMD EPYC)."]}}